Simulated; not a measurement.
{"formula": "Ba3Ga4O9", "space_group": "P-1", "property": "band gap", "method": {"name": "HSE06, without phonons or spin–orbit coupling, but for the values that name the coupling", "program": "dft"}, "notes": ["HSE06's band edges were sought on its k-mesh, at points where the ground state's bands lie at or near their edges, and where its own levels pointed to a narrower gap. So a place that symmetry doesn't fix is usually taken from those bands, and is only rough.", "Coordinates of k are in the reciprocal axes of the conventional cell."], "structure": {"cell": {"a": 7.036, "b": 8.292, "c": 9.959, "alpha": 85.29, "beta": 73.96, "gamma": 73.74}, "sites": [["Ba", "2i", 0.053, 0.0558, 0.1884], ["Ba", "2i", 0.1789, 0.5629, 0.1584], ["Ba", "2i", 0.2962, 0.2181, 0.4654], ["Ga", "2i", 0.2592, 0.7321, 0.433], ["Ga", "2i", 0.3325, 0.5581, 0.7288], ["Ga", "2i", 0.407, 0.1803, 0.8032], ["Ga", "2i", 0.4356, 0.8171, 0.9127], ["O", "2i", 0.0348, 0.7996, 0.3651], ["O", "2i", 0.1925, 0.7173, 0.6246], ["O", "2i", 0.2211, 0.3786, 0.7754], ["O", "2i", 0.2638, 0.0286, 0.8887], ["O", "2i", 0.2846, 0.6718, 0.8927], ["O", "2i", 0.3048, 0.235, 0.1973], ["O", "2i", 0.3912, 0.5146, 0.361], ["O", "2i", 0.4122, 0.7927, 0.1027], ["O", "2i", 0.428, 0.8799, 0.3788]], "relaxed_in": "r²SCAN", "starting_structure": "a calculated one from the Materials Project"}, "values": {"band_gap_eV": 4.68, "gap_type": "indirect", "valence_top_at": "near k = (0.5, 0.2, 0.63)", "conduction_bottom_at": "Γ", "least_direct_gap_eV": 4.74, "least_direct_gap_at": "Γ", "band_gap_with_spin_orbit_eV": 4.67}, "ground_state": {"method": "r²SCAN", "program": "dft", "energy_above_hull_meV_per_atom": 0, "band_gap_eV": 3.62, "magnetic_order": "none"}, "notes_on_the_results": {"notes": ["The gap with spin–orbit coupling is HSE06's, less the 0.01 eV that the coupling takes from the gap in r²SCAN on this structure."], "on_the_method": {"known_error": "In our tests on crystals other than halides to which it gave 4 to 6 eV, HSE06 missed 14 measured band gaps by 0.4 eV on average, nearly always too narrow, and 28 edges of absorption by as much, either way."}}, "run_times": {"this_property": ["HSE06 single point with band energies (32 atoms, 12 k-points, bands at 1 k-point): 28 s on 16 vCPUs (AMD EPYC).", "r²SCAN+SOC single point with band energies (32 atoms, 18 k-points, with a search for the band edges over many further k-points): 78 s on 16 vCPUs (AMD EPYC).", "Together these used 28 vCPU-minutes.", "Of these, the runs added for a study of the band edges with spin–orbit coupling (methods run: r²SCAN+SOC) used 21 vCPU-minutes.", "A calculation may also rest on runs that weren't added for it."]}}